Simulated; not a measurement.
{"formula": "Cr2FeIrN", "space_group": "Pmm2", "property": "relaxed structure and formation energy", "method": {"name": "r²SCAN", "program": "dft", "known_error": "On magnetic metals in our tests, it missed measured formation enthalpies by 0.08 eV per atom and volumes by 2% on average. Its competing phases and elements may have used any of our builds. Put on one zero, their energies agreed within 0.13 meV per atom in nine of ten, but about one magnetic run in fifty ended in another state."}, "notes": ["A learned potential took the relaxation's first steps, and DFT finished it. No distortion of lower symmetry was looked for, except any that an order of spins or orbitals brings, so the crystal may be unstable against one.", "The values with spin–orbit coupling rest on a further run, with no atom moved and the spins started along c. All the others leave it out.", "The hull is built from a list of measured and predicted phases of these elements, in the same method. Most of those were relaxed by a learned potential and then loosely by DFT, which in a few left the potential's cell as it was.", "In our tests the cohesive energies of 22 transition metals missed by 0.4 eV per atom on average, and a compound carries its elements' errors in proportion.", "The states at the Fermi level are averaged over about 0.1 eV.", "A label such as Cr1 counts that element's sites, in the structure's order.", "Our list of phases has no other structure of this formula, so none was compared.", "A non-collinear magnetic order, of which none was calculated, may be lower.", "r²SCAN can give a metal moments that are too large, or that the real one lacks, and can choose the wrong order.", "r²SCAN puts the magnetic metals Cr, Fe and Co too low in energy beside many of their compounds, so this crystal's energy above the hull may be too high."], "caution": "Some of these results are doubtful; see the notes after them.", "values": {"formation_energy_eV_per_atom": -0.273, "energy_above_hull_meV_per_atom": 182, "cohesive_energy_eV_per_atom": 4.98, "band_gap_eV": 0.0, "states_at_fermi_level_per_eV_per_atom": 0.59, "unenhanced_sommerfeld_coefficient_mJ_per_K2_per_mol_of_atoms": 1.39, "density_g_per_cm3": 10.36, "volume_Å3_per_atom": 11.73, "magnetic_order": "antiferromagnetic", "kind_of_order_is_decided_in_this_method": false, "net_moment_μB_per_formula_unit": 0.0, "formation_energy_with_spin_orbit_eV_per_atom": -0.27, "band_gap_with_spin_orbit_eV": 0.0, "states_at_fermi_level_with_spin_orbit_per_eV_per_atom": 0.59, "dimensions_of_bonding": 3, "is_polar": true, "nearest_neighbours_Å": {"Cr–N": 1.94, "Fe–N": 1.94, "Fe–Ir": 2.63}, "neighbours": {"Cr1": "2 N at 1.94 and 1.97 Å (180° apart), 4 Cr (2 at 2.65 and 2 at 2.85 Å), 4 Fe (2 at 2.67 and 2 at 2.84 Å) and 4 Ir at 2.74 Å", "Cr2": "2 N at 1.94 Å (170° apart), 4 Cr (2 at 2.65 and 2 at 2.85 Å), 4 Ir (2 at 2.69 and 2 at 2.82 Å) and 4 Fe at 2.75 Å", "Fe": "2 N at 1.94 Å (174° apart), 4 Ir (2 at 2.63 and 2 at 2.87 Å) and 8 Cr (2 at 2.67, 4 at 2.75 and 2 at 2.84 Å)", "Ir": "4 Fe (2 at 2.63 and 2 at 2.87 Å) and 8 Cr (2 at 2.69, 4 at 2.74 and 2 at 2.82 Å) [cuboctahedron]", "N": "4 Cr (3 at 1.94 and 1 at 1.97 Å) and 2 Fe at 1.94 Å [NCr₄Fe₂ octahedron, angles 85 to 95°]"}, "shortest_distances_of_other_pairs_Å": {"Fe–Fe": 3.86, "Ir–Ir": 3.86}, "lowest_mixture_of_other_formulas": [{"formula": "CrN", "space_group": "Fm-3m", "share_of_atoms": 0.4, "formation_energy_eV_per_atom": -0.862, "structure_is_from": "the Materials Project"}, {"formula": "CrIr", "space_group": "Pmma", "share_of_atoms": 0.267, "formation_energy_eV_per_atom": -0.249, "structure_is_by_analogy": true}, {"formula": "Fe3Ir", "space_group": "P4/mmm", "share_of_atoms": 0.267, "formation_energy_eV_per_atom": -0.164, "structure_is_by_analogy": true}, {"formula": "Cr", "share_of_atoms": 0.067}], "energy_above_that_mixture_meV_per_atom": 182}, "structure": {"cell": {"a": 3.864, "b": 3.884, "c": 3.908}, "sites": [["Cr", "1a", 0, 0, 0], ["Cr", "1c", 0.5, 0, 0.4634], ["Fe", "1b", 0, 0.5, 0.5303], ["Ir", "1d", 0.5, 0.5, 0.9869], ["N", "1a", 0, 0, 0.5047]], "relaxed_in": "r²SCAN", "before_relaxation": {"source": "a calculated one from the Alexandria database", "space_group": "P4/mmm", "cell": {"a": 3.834, "c": 3.81}, "sites": [["Cr", "2e", 0, 0.5, 0.5], ["Fe", "1a", 0, 0, 0], ["Ir", "1c", 0.5, 0.5, 0], ["N", "1b", 0, 0, 0.5]]}}, "notes_on_the_results": {"notes": ["The crystal's relaxation began in space group P4/mmm with 5 atoms in the primitive cell, and didn't keep that symmetry.", "The formation energy is relative to antiferromagnetic bcc Cr, ferromagnetic bcc Fe, fcc Ir and N₂ molecules.", "The magnetic order is undecided, since the runs disagree on how the lowest states rank."]}, "run_times": {"relaxation_and_ground_state": ["The learned potential PET-OMat, first guess at the structure, which DFT may not use (5 atoms): 13 s on 4 vCPUs (AMD EPYC).", "r²SCAN single point, 24 runs: from 8 s (5 atoms, 180 k-points, spin-polarised) to 37 s (10 atoms, 360 k-points, spin-polarised, light settings) on 4 vCPUs (Intel Xeon), summing to 7.9 min.", "r²SCAN single point, 3 runs (10 atoms, spin-polarised): from 6 s (7×7×7 k-mesh, light settings) to 28 s (800 k-points) on 16 vCPUs, summing to 44 s.", "r²SCAN relaxation (5 atoms, 686 k-points, spin-polarised, 7 steps): 30 s on 4 vCPUs (Intel Xeon).", "r²SCAN relaxation, 4 runs (spin-polarised): from 10 s (5 atoms, 600 k-points, 6 steps) to 46 s (10 atoms, 320 k-points, 8 steps) on 16 vCPUs, summing to 85 s.", "r²SCAN single point with band energies (10 atoms, 800 k-points, bands at 330 k-points, spin-polarised): 44 s on 16 vCPUs (Intel Xeon).", "r²SCAN single point with density of states (10 atoms, 160 k-points, 1,280-point k-mesh for the density of states, spin-polarised): 32 s on 16 vCPUs (Intel Xeon).", "r²SCAN+SOC single point with density of states (10 atoms, 160 k-points, 1,280-point k-mesh for the density of states): 71 s on 16 vCPUs (Intel Xeon).", "Together these used 1.8 vCPU-hours."]}}